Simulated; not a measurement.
{"formula": "Y6Ag5Au", "space_group": "Cmmm", "property": "Bader charges", "method": {"name": "r²SCAN, with Bader's analysis of the density", "program": "our DFT code", "known_error": "In our tests on over 100 crystals, our DFT code's and VASP's mean charges of an element differed by 0.01 e in the median, and by about 0.3 e at most, in perchlorates, where our DFT code's match a calculation with all the electrons."}, "notes": ["Sites are numbered by element in the order of the structure's list, and are given only where an element's atoms differ by 0.05 e or more.", "A Bader charge is not an oxidation state: in a salt it's usually smaller, and in an alloy it also counts how the atoms share the space.", "Our own script averages the atoms' charges, and gives any maximum of the density on a bond between two like atoms of a non-metal or metalloid to those atoms.", "Electrons between the atoms, as in an electride, count as an atom's unless the density has a maximum there.", "The values leave out spin–orbit coupling."], "values": {"mean_charges_e": {"Y": 1.62, "Ag": -1.53, "Au": -2.03}, "charges_of_unlike_sites_e": {"Ag1": -1.52, "Ag2": -1.58, "Ag3": -1.5}, "mean_basin_volumes_Å3": {"Y": 16.9, "Ag": 29.8, "Au": 33.2}}, "structure": {"cell": {"a": 5.11, "b": 15.344, "c": 7.238}, "sites": [["Y", "4k", 0, 0, 0.2539], ["Y", "8n", 0, 0.3352, 0.2507], ["Ag", "2b", 0.5, 0, 0], ["Ag", "4i", 0, 0.1662, 0], ["Ag", "4j", 0, 0.1715, 0.5], ["Au", "2c", 0.5, 0, 0.5]], "relaxed_in": "r²SCAN", "starting_structure": "a calculated one from the Alexandria database"}, "ground_state": {"method": "r²SCAN", "program": "our DFT code", "energy_above_hull_meV_per_atom": 1, "magnetic_order": "none"}, "run_times": {"this_property": ["Our DFT code, r²SCAN single point with Bader charges (12 atoms, 320 k-points): 14 s on 16 vCPUs (AMD EPYC)."]}}